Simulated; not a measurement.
{"formula": "MoSi2", "space_group": "I4/mmm", "property": "the elastic constants, and the bulk, shear and Young's moduli", "method": {"name": "small strains, starting from the crystal as relaxed in revPBE+D3", "program": "our DFT code", "run_in": "revPBE+D3", "as_run": ["Our DFT code strained the relaxed crystal, in revPBE+D3."], "in_general": "The cell is strained slightly along each independent direction, its atoms are relaxed, and the elastic constants are read from the stresses, in the ground state's own method and magnetic order. The moduli are Hill's means for a dense polycrystal at 0 K. They say how a perfect crystal gives at first, and nothing of when it yields or breaks. Our DFT code, VASP or ABINIT gives the forces and stresses, and our own scripts fit the constants to them. Outside our DFT code they also relax the atoms, and they correct VASP's stress for its cutoff."}, "notes": ["Our DFT code strained the relaxed crystal, in revPBE+D3."], "values": {"bulk_modulus_in_GPa": 235, "shear_modulus_in_GPa": 208, "Young's_modulus_in_GPa": 482}, "structure": {"cell": {"a": 3.153, "c": 7.748}, "sites": [["Mo", "2a", 0, 0, 0], ["Si", "4e", 0, 0, 0.3343]], "relaxed_in": "revPBE+D3", "starting_structure": "a measured one from the Crystallography Open Database"}, "notes_on_the_results": {"notes": ["Elastic constants in GPa (atoms relaxed under strains of about 2%, x along a and y in the plane of a and b): C₁₁ = 439, C₁₂ = 133, C₁₃ = 101, C₃₃ = 575, C₄₄ = 227, C₆₆ = 227.", "A polycrystal, by Hill's mean: bulk modulus 235 GPa, shear modulus 208 GPa, Young's modulus 482 GPa, Poisson's ratio 0.16."]}, "run_times": {"this_calculation": ["Our DFT code, revPBE+D3 relaxation in a fixed cell for the elastic constants, 4 runs (3 atoms, 23×23×23 k-mesh, 3 steps): 7 to 27 s each on 16 vCPUs, summing to 68 s."]}}